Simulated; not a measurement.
{"material": "amorphous SiO₂/largely crystalline HfO₂ with an oxide layer of 75% Zr and 25% Ga", "family": "dipole layers between amorphous silica and largely crystalline hafnia", "design": {"dopant": "Ga", "codopant": "Zr", "share": 75}, "added_cations_1e14_per_cm2": {"Ga": 1.81, "Zr": 5.44}, "method": "Learned potentials made this structure. NEP89 quenched the two films, and PET-MAD relaxed them, and then, with every mass set to 25 u, melted the middle of the stack at 5000 K, held it at 3200 K for 4.5 ps, cooled it to 1400 K in 9 ps and then to 100 K, and relaxed it. r²SCAN at 500 eV (PAW, Γ point, dipole correction) then relaxed it for up to 12 steps, towards 0.12 eV/Å. Atoms tagged 0 stayed where the potentials put them, and those tagged 2 moved as one body. The undoped stacks' and crystalline oxides' values were calculated beforehand in the DFT code, with the same PAW files. A threshold shift is the vacuum step of a blank, which is the same stack with a layer of HfO₂, less this stack's.", "check_against_measurements": "This method missed its check: for six elements, differences between mean shifts were 0.32 V off, where 0.25 was allowed and predicting no change gives 0.44. That supports a large change's direction, and not its size. The other quantities are unchecked. No measured shift was compared for Ga. No measured shift was compared for Zr.", "limits": "There is no silicon channel, gate metal or fixed charge, and the layer was put at the interface by hand. The potentials have no explicit long-range electrostatics. PET-MAD's energies favour large dipoles more than r²SCAN's do, so it probably exaggerates differences between layers. The slab's free faces can set its gap. The melt's height is fixed by an assumed volume for each oxide, which the added thickness mostly repeats.", "note": "This is one small glass. Its step scatters from glass to glass by 0.6 to 1.2 V, depending on the layer, so only the mean of many is a prediction. A state's shares are as the DFT code divides it among the atoms, and another division would give other shares.", "zero_of_the_shifts": "The blank only adds HfO₂ to HfO₂, which should shift nothing, yet its vacuum step lies 0.26 ± 0.05 V from that of the stack with no layer, for an unknown cause. So the zero of these shifts is unsure by about that much, and those from the blank were mostly more negative than the measured ones. This layer's mean shift is negative from the blank and positive from the stack with no layer, so the calculation doesn't show which way it moves a threshold.", "threshold_shift_of_all_cells_V": {"mean": -0.152, "standard_error": 0.068, "cells": 128, "mean_from_the_stack_with_no_layer": 0.113}, "r2SCAN": {"vacuum_step_hafnia_less_silica_eV": -2.061, "slab_gap_eV": 4.281, "highest_filled_state_shares": {"O": 0.96, "Si": 0.03, "Hf": 0.0, "Zr": 0.01, "Ga": 0.0}, "lowest_empty_state_shares": {"O": 0.39, "Si": 0.0, "Hf": 0.58, "Zr": 0.03, "Ga": 0.0}, "threshold_shift_V": 0.785, "largest_force_left_eV_per_angstrom": 0.11, "dopants": {"Ga": {"effective_coordination_number": 4.01, "oxygen_bond_angstrom": 1.894, "share_of_its_oxygens_on_Si": 0.5, "share_of_its_oxygens_on_Hf": 0.5}, "Zr": {"effective_coordination_number": 5.02, "oxygen_bond_angstrom": 2.067, "share_of_its_oxygens_on_Si": 0.62, "share_of_its_oxygens_on_Hf": 0.29}}, "Si_O_Si_bridges": 39, "oxygens_on_one_Si": 18, "O_O_bonds": 0}, "structure_from_the_learned_potentials": {"cell_angstrom": [10.5, 10.5, 29.0], "elements": "O O O O O O Si O Si Si Si O O O O O Si Si Si O O O O O O Si Si Si O O O Si O O O O Si O O O O Si O O O O Si Si O O Si Si O O Si O O O O O Si Si Si Si O O O Si O O O Si O O Hf O O Hf Hf Hf O O O Hf O O O O Hf O O O Hf O O Hf O O O O Hf O Hf O O Hf O O O O O O Hf Hf Hf O Hf Hf O O O Hf Hf O Hf O O O Hf O Hf O O O O O O O O Hf Hf O O Hf Zr Ga Zr Ga O Zr O Zr O O O O O O O Zr O O O O O Zr O", "tags": "01000110010010111010110110011101111010000110111101110000110000011010101022221112112112212212212122211122122221112211111112221112121121212122221111111111111111111111111", "positions_angstrom": [[2.609, 7.785, 8.184], [5.981, 5.439, 11.581], [5.663, 5.964, 8.401], [4.306, 8.141, 6.236], [8.296, 1.01, 6.073], [7.052, 7.84, 11.88], [10.365, 9.074, 14.621], [8.242, 5.737, 7.396], [5.286, 4.387, 8.335], [7.07, 3.111, 15.58], [10.488, 8.053, 6.35], [6.395, 3.799, 7.326], [4.615, 3.053, 12.086], [2.153, 3.563, 5.616], [5.198, 3.783, 9.796], [1.122, 9.556, 9.575], [1.92, 5.471, 10.869], [8.825, 5.439, 5.91], [1.276, 8.011, 9.066], [3.838, 4.085, 7.673], [4.643, 1.036, 10.192], [1.386, 6.909, 10.271], [0.274, 1.742, 5.906], [7.953, 2.172, 11.492], [3.503, 1.159, 14.692], [6.728, 1.001, 6.403], [0.624, 3.317, 6.15], [4.524, 10.443, 14.24], [7.684, 6.697, 9.718], [9.581, 0.259, 10.649], [6.477, 1.127, 8.031], [5.725, 0.29, 9.22], [1.892, 4.28, 9.788], [6.955, 10.43, 10.258], [5.056, 0.464, 12.772], [6.797, 8.0, 7.42], [0.714, 3.309, 9.272], [1.538, 8.068, 5.832], [9.853, 0.628, 8.1], [2.889, 5.972, 6.161], [6.051, 10.086, 5.979], [2.645, 8.092, 14.958], [1.1, 1.739, 9.539], [4.785, 4.361, 5.256], [2.682, 1.318, 12.025], [0.98, 5.044, 12.138], [4.285, 1.474, 11.724], [0.185, 0.393, 9.475], [9.567, 6.902, 5.612], [9.91, 3.64, 10.158], [8.094, 0.591, 11.23], [7.27, 6.382, 11.261], [9.976, 4.324, 5.58], [4.895, 9.647, 8.301], [7.15, 6.618, 8.213], [6.222, 2.207, 5.419], [0.11, 6.009, 15.983], [3.487, 5.416, 11.315], [7.487, 4.775, 5.147], [0.604, 3.731, 7.705], [3.409, 4.463, 6.139], [5.507, 8.925, 6.982], [6.265, 3.812, 5.705], [4.788, 4.435, 11.222], [3.458, 9.198, 14.075], [0.049, 7.833, 8.002], [7.648, 1.854, 16.492], [2.859, 7.511, 6.601], [8.445, 5.537, 11.949], [9.984, 9.557, 6.001], [8.125, 10.388, 12.778], [9.77, 0.587, 6.494], [8.902, 3.665, 21.839], [1.909, 8.916, 21.846], [7.152, 10.33, 22.324], [3.652, 1.27, 23.853], [0.179, 4.654, 20.171], [3.381, 0.768, 18.601], [2.017, 3.736, 19.721], [5.404, 2.417, 23.427], [9.664, 4.757, 14.01], [5.372, 0.144, 18.23], [3.658, 8.961, 23.804], [0.116, 5.925, 17.969], [5.772, 10.018, 15.212], [1.905, 6.194, 22.036], [7.155, 6.521, 23.848], [7.186, 4.922, 20.215], [7.154, 5.08, 22.323], [1.905, 3.666, 21.842], [1.937, 6.59, 18.518], [5.407, 3.663, 21.84], [3.653, 10.329, 22.328], [8.829, 4.966, 18.306], [8.904, 8.914, 21.842], [7.223, 6.29, 18.442], [0.155, 6.52, 23.851], [5.402, 0.943, 22.039], [7.154, 1.271, 23.849], [5.469, 3.038, 15.616], [7.064, 8.88, 16.311], [2.302, 6.772, 14.1], [8.903, 2.418, 23.424], [3.655, 3.712, 23.798], [3.856, 7.826, 19.427], [1.906, 7.665, 23.428], [1.904, 0.944, 22.038], [0.153, 1.272, 23.851], [3.656, 6.519, 23.849], [3.992, 2.681, 19.026], [2.021, 9.801, 18.205], [3.622, 4.894, 20.226], [0.154, 10.331, 22.327], [3.654, 5.08, 22.322], [0.556, 1.969, 17.605], [5.868, 7.848, 17.654], [5.388, 3.863, 19.73], [3.866, 6.564, 17.745], [7.272, 7.71, 19.808], [8.034, 9.885, 17.89], [7.492, 4.662, 15.903], [5.405, 7.666, 23.424], [1.904, 2.417, 23.426], [0.153, 8.962, 23.802], [5.501, 9.027, 19.622], [3.76, 10.203, 20.262], [5.489, 5.286, 18.264], [8.904, 0.941, 22.036], [1.72, 8.514, 19.602], [5.402, 8.914, 21.84], [8.867, 9.117, 19.7], [7.171, 10.253, 20.249], [5.405, 6.192, 22.034], [8.352, 7.181, 16.974], [7.152, 8.963, 23.799], [2.567, 1.782, 16.978], [7.154, 3.714, 23.8], [9.427, 1.958, 18.755], [0.151, 3.713, 23.798], [0.154, 5.081, 22.324], [8.905, 7.666, 23.427], [8.905, 6.193, 22.036], [10.23, 7.634, 19.101], [8.783, 3.555, 19.731], [3.54, 3.137, 15.868], [7.146, 1.05, 18.177], [1.119, 5.185, 14.154], [7.977, 8.565, 13.186], [0.149, 9.899, 20.221], [8.655, 6.11, 15.137], [2.121, 3.428, 14.403], [9.214, 3.701, 12.01], [1.646, 1.816, 19.41], [0.938, 3.909, 17.876], [1.17, 8.667, 15.471], [3.527, 7.753, 16.249], [9.001, 9.726, 15.344], [3.307, 4.893, 16.696], [7.777, 2.722, 14.155], [9.068, 1.208, 14.428], [0.076, 1.643, 15.693], [7.258, 7.655, 14.688], [9.689, 7.825, 13.794], [10.328, 2.261, 13.083], [0.34, 10.329, 13.703], [1.639, 1.449, 13.657], [6.934, 2.558, 19.245]]}, "structure_after_r2SCAN": {"cell_angstrom": [10.5, 10.5, 29.0], "elements": "O O O O O O Si O Si Si Si O O O O O Si Si Si O O O O O O Si Si Si O O O Si O O O O Si O O O O Si O O O O Si Si O O Si Si O O Si O O O O O Si Si Si Si O O O Si O O O Si O O Hf O O Hf Hf Hf O O O Hf O O O O Hf O O O Hf O O Hf O O O O Hf O Hf O O Hf O O O O O O Hf Hf Hf O Hf Hf O O O Hf Hf O Hf O O O Hf O Hf O O O O O O O O Hf Hf O O Hf Zr Ga Zr Ga O Zr O Zr O O O O O O O Zr O O O O O Zr O", "tags": "01000110010010111010110110011101111010000110111101110000110000011010101022221112112112212212212122211122122221112211111112221112121121212122221111111111111111111111111", "positions_angstrom": [[2.609, 7.785, 8.184], [5.967, 5.554, 11.589], [5.663, 5.964, 8.401], [4.306, 8.141, 6.236], [8.296, 1.01, 6.073], [7.091, 7.959, 11.825], [10.486, 9.226, 14.534], [8.242, 5.737, 7.396], [5.286, 4.387, 8.335], [7.238, 3.293, 15.471], [10.488, 8.053, 6.35], [6.395, 3.799, 7.326], [4.665, 3.14, 12.089], [2.153, 3.563, 5.616], [5.229, 3.828, 9.812], [1.129, 9.595, 9.553], [1.933, 5.53, 10.83], [8.825, 5.439, 5.91], [1.277, 8.049, 9.052], [3.838, 4.085, 7.673], [4.648, 1.11, 10.141], [1.39, 6.969, 10.27], [0.274, 1.742, 5.906], [8.004, 2.271, 11.447], [3.626, 1.321, 14.626], [6.728, 1.001, 6.403], [0.624, 3.317, 6.15], [4.631, 10.596, 14.172], [7.703, 6.683, 9.718], [9.574, 0.275, 10.637], [6.477, 1.127, 8.031], [5.723, 0.305, 9.214], [1.898, 4.326, 9.77], [6.949, 10.497, 10.276], [5.14, 0.569, 12.69], [6.797, 8.0, 7.42], [0.7, 3.362, 9.278], [1.538, 8.068, 5.832], [9.853, 0.628, 8.1], [2.889, 5.972, 6.161], [6.051, 10.086, 5.979], [2.773, 8.243, 14.905], [1.061, 1.792, 9.568], [4.785, 4.361, 5.256], [2.734, 1.428, 11.982], [0.996, 5.136, 12.103], [4.333, 1.572, 11.672], [0.182, 0.426, 9.472], [9.567, 6.902, 5.612], [9.912, 3.761, 10.162], [8.107, 0.685, 11.212], [7.274, 6.468, 11.27], [9.976, 4.324, 5.58], [4.895, 9.647, 8.301], [7.15, 6.618, 8.213], [6.222, 2.207, 5.419], [0.26, 6.215, 15.884], [3.493, 5.472, 11.292], [7.487, 4.775, 5.147], [0.604, 3.731, 7.705], [3.409, 4.463, 6.139], [5.507, 8.925, 6.982], [6.265, 3.812, 5.705], [4.809, 4.516, 11.215], [3.579, 9.344, 14.021], [0.049, 7.833, 8.002], [7.856, 2.022, 16.35], [2.859, 7.511, 6.601], [8.417, 5.654, 12.06], [9.984, 9.557, 6.001], [8.171, 10.523, 12.774], [9.77, 0.587, 6.494], [9.175, 3.934, 21.722], [2.182, 9.184, 21.729], [7.426, 10.598, 22.207], [3.926, 1.538, 23.736], [0.431, 4.914, 20.06], [3.645, 1.025, 18.492], [2.272, 4.0, 19.584], [5.677, 2.685, 23.31], [9.792, 4.885, 14.011], [5.629, 0.39, 18.109], [3.931, 9.23, 23.687], [0.356, 6.164, 17.855], [5.894, 10.203, 15.135], [2.179, 6.463, 21.919], [7.428, 6.789, 23.732], [7.448, 5.172, 20.108], [7.427, 5.348, 22.206], [2.178, 3.935, 21.725], [2.169, 6.787, 18.484], [5.68, 3.932, 21.723], [3.927, 10.597, 22.211], [9.072, 5.225, 18.204], [9.177, 9.182, 21.726], [7.462, 6.549, 18.369], [0.429, 6.789, 23.734], [5.676, 1.211, 21.922], [7.428, 1.54, 23.732], [5.643, 3.19, 15.533], [7.242, 9.099, 16.211], [2.455, 6.907, 14.062], [9.176, 2.686, 23.307], [3.929, 3.98, 23.681], [4.076, 8.101, 19.358], [2.18, 7.934, 23.312], [2.178, 1.212, 21.921], [0.427, 1.54, 23.734], [3.929, 6.787, 23.732], [4.241, 2.937, 18.898], [2.27, 10.054, 18.113], [3.888, 5.155, 20.107], [0.428, 10.599, 22.21], [3.928, 5.348, 22.206], [0.774, 2.16, 17.534], [6.064, 8.094, 17.608], [5.644, 4.108, 19.611], [4.089, 6.78, 17.704], [7.532, 7.983, 19.721], [8.274, 10.105, 17.784], [7.648, 4.828, 15.842], [5.678, 7.935, 23.308], [2.178, 2.685, 23.31], [0.427, 9.23, 23.685], [5.751, 9.286, 19.506], [4.041, 10.497, 20.154], [5.747, 5.539, 18.174], [9.178, 1.209, 21.919], [1.964, 8.761, 19.496], [5.676, 9.183, 21.723], [9.133, 9.374, 19.575], [7.432, 10.54, 20.122], [5.678, 6.46, 21.917], [8.517, 7.402, 16.853], [7.425, 9.231, 23.682], [2.765, 2.009, 16.89], [7.428, 3.982, 23.684], [9.626, 2.172, 18.672], [0.425, 3.982, 23.681], [0.427, 5.35, 22.207], [9.178, 7.935, 23.31], [9.178, 6.462, 21.92], [10.465, 7.902, 18.95], [9.046, 3.818, 19.619], [3.716, 3.364, 15.782], [7.429, 1.278, 18.104], [1.237, 5.342, 14.088], [8.062, 8.694, 13.092], [0.408, 10.162, 20.108], [8.78, 6.28, 15.041], [2.249, 3.606, 14.366], [9.242, 3.815, 12.024], [1.903, 2.082, 19.319], [1.117, 4.115, 17.768], [1.293, 8.825, 15.388], [3.654, 7.928, 16.206], [9.143, 9.882, 15.287], [3.525, 5.078, 16.706], [7.927, 2.917, 14.037], [9.192, 1.364, 14.399], [0.242, 1.793, 15.642], [7.371, 7.835, 14.621], [9.8, 7.991, 13.703], [10.423, 2.419, 13.056], [0.44, 10.498, 13.638], [1.745, 1.615, 13.633], [7.181, 2.827, 19.107]]}, "run_times": ["melt and quench of 2 cells with the learned potential PET-MAD, 64 runs (167 atoms): 3,161 to 8,061 s each on 4 vCPUs (AMD EPYC).", "r²SCAN relaxation, 128 runs (167 atoms): 102 to 1,540 s each on 16 vCPUs (AMD EPYC, Intel Xeon).", "HSE06 single point, 4 runs (167 atoms): 429 to 644 s each on 16 vCPUs (AMD EPYC)."]}